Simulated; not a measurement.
{"formula": "Ca5Ag2Zn", "space_group": "I4/mcm", "property": "optical response and colour of a metal", "method": {"name": "r²SCAN", "program": "dft", "known_error": "In our tests on 21 metals, its reflectance near 633 nm missed the measured one by 4 percentage points in the median, but by 19 to 28 in copper, TiN and AuAl₂, and in an earlier test by 38 in VN."}, "notes": ["The spectrum is that of independent particles, without local fields or spin–orbit coupling. The free electrons' damping isn't calculated, but taken as 0.1 eV. The transitions between bands are smeared by 0.1 eV, and their lifetimes, which would smooth peaks and dips, are left out.", "A reflectance is a flat surface's at normal incidence, and the colour is that of its mirror reflection in daylight. They and ε are means over polarisations. The film is free-standing and has that mean ε, and the sunlight is AM1.5G. The sphere is far smaller than the wavelength, and a value for a range is a mean over photon energy.", "r²SCAN puts the filled d bands of Ag too high, so any transitions from them begin too low, in a true metal by some tenths of an eV.", "The lowest plasmon is taken as the first energy at which ε₁ rises through zero with an ε₂ under 2, or under 5 if that zero is sharp. The strongest peak of energy loss can lie far higher."], "structure": {"cell": {"a": 8, "c": 14.774}, "sites": [["Ca", "4c", 0, 0, 0], ["Ca", "16l", 0.1688, 0.6688, 0.1453], ["Ag", "8h", 0.3755, 0.8755, 0], ["Zn", "4a", 0, 0, 0.25]], "relaxed_in": "r²SCAN", "starting_structure": "a calculated one from the Alexandria database"}, "values": {"unscreened_plasma_energy_of_free_electrons_eV": 3.21, "least_unscreened_plasma_energy_over_polarisations_eV": 3.12, "polarisation_of_plasmon_and_onset": "none, as they are those of the mean ε", "lowest_plasmon_eV": 4.12, "interband_onset_eV": null, "width_of_clear_window_above_plasmon_eV": 0.0, "reflectance_percent": {"450 nm": 69, "550 nm": 75, "633 nm": 76, "650 nm": 76}, "permittivity_at_633_nm": {"ε1": -12, "ε2": 7.6}, "interband_ε2": {"0.5 eV": 75, "0.75 eV": 53, "1 eV": 37, "1.25 eV": 21, "1.5 eV": 13, "2 eV": 6.9, "3 eV": 2.3, "5 eV": 3.4}, "plasmonic_quality_−ε1/ε2_at_633_nm": 1.6, "colour_CIELAB": {"L*": 89, "a*": 0, "b*": 4, "C*": 4}, "sunlight_absorbed_by_an_opaque_piece_percent": 25, "daylight_through_a_10_nm_film_percent": 50, "width_of_hyperbolic_range_eV": 0.0, "absorption_of_a_small_sphere_in_water_um2_per_um3": {"400 to 700 nm": 52, "700 to 1350 nm": 4.4}, "mean_interband_ε2_from_800_to_2500_nm": 37}, "ground_state": {"method": "r²SCAN", "program": "dft", "energy_above_hull_meV_per_atom": 0, "magnetic_order": "none"}, "notes_on_the_results": {"notes": ["The free electrons' plasma energy is 3.21 eV (3.3 across c and 3.1 along c). With the transitions between bands, the lowest plasmon lies at 4.12 eV, where the mean ε₁ rises through zero and ε₂, with the free electrons' part, is 1.7. By axis, the lowest plasmons are: 4.11 eV across c and 4.15 eV along c.", "Up to 8 eV, the mean ε₂ of the transitions between bands has a local peak of 3.8 at 5.6 eV. It is already over 1 at 0.3 eV, the lowest energy that is looked at, so no onset is given. It is over 1 at the plasmon, so no clear window, in which it would stay under 1, opens there.", "At 633 nm, depending on the polarisation, it reflects 77% across c and 73% along c, a contrast of 4 points.", "Between 0.5 and 5 eV, a small sphere of it in water absorbs with its most prominent peak at 3.21 eV, where its cross-section for each volume is 153 μm² per μm³ and ε is −2.9 + 2.0i. The sphere's plasmon needs ε₁ near −3.5 and a small ε₂.", "From 5.53 eV to 5.76 eV, ε₁ is negative for one polarisation and positive for another. But to count as hyperbolic it has to be larger in size than ε₂ in both, and no such range is 0.05 eV wide. Within that stretch it comes nearest at 5.64 eV, where ε is −0.31 + 4.0i across c and 0.24 + 3.3i along c."]}, "run_times": {"this_property": ["r²SCAN single point with independent-particle optics (16 atoms, 147 k-points, 279 bands, k·p interpolation between the k-points): 6.4 min on 4 vCPUs (Intel Xeon)."]}}